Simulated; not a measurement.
{"formula": "ZrPd6Pt5", "space_group": "Immm", "property": "optical response and colour of a metal", "method": {"name": "r²SCAN", "program": "dft", "known_error": "In our tests on 21 metals, its reflectance near 633 nm missed the measured one by 4 percentage points in the median, but by 19 to 28 in copper, TiN and AuAl₂, and in an earlier test by 38 in VN."}, "notes": ["The spectrum is that of independent particles, without local fields or spin–orbit coupling. The free electrons' damping isn't calculated, but taken as 0.1 eV. The transitions between bands are smeared by 0.1 eV, and their lifetimes, which would smooth peaks and dips, are left out.", "A reflectance is a flat surface's at normal incidence, and the colour is that of its mirror reflection in daylight. They and ε are means over polarisations. The film is free-standing and has that mean ε, and the sunlight is AM1.5G. The sphere is far smaller than the wavelength, and a value for a range is a mean over photon energy.", "The lowest plasmon is taken as the first energy at which ε₁ rises through zero with an ε₂ under 2, or under 5 if that zero is sharp. The strongest peak of energy loss can lie far higher. Over 8 eV ε₁ often grazes zero, so the plasmon can be many eV wide, and another zero could have counted. Its energy hasn't been tested against measurement."], "values": {"unscreened_plasma_energy_of_free_electrons_eV": 3.7, "least_unscreened_plasma_energy_over_polarisations_eV": 3.32, "polarisation_of_plasmon_and_onset": "along a", "lowest_plasmon_eV": 22.31, "interband_onset_eV": null, "reflectance_percent": {"450 nm": 60, "550 nm": 66, "633 nm": 68, "650 nm": 68}, "permittivity_at_633_nm": {"ε1": -13, "ε2": 26}, "interband_ε2": {"0.5 eV": 131, "0.75 eV": 82, "1 eV": 64, "1.25 eV": 47, "1.5 eV": 36, "2 eV": 25, "3 eV": 14, "5 eV": 6.0}, "plasmonic_quality_−ε1/ε2_at_633_nm": 0.5, "colour_CIELAB": {"L*": 85, "a*": 0, "b*": 5, "C*": 5}, "sunlight_absorbed_by_an_opaque_piece_percent": 30, "daylight_through_a_10_nm_film_percent": 19, "width_of_hyperbolic_range_eV": 0.0, "absorption_of_a_small_sphere_in_water_um2_per_um3": {"400 to 700 nm": 14, "700 to 1350 nm": 3.1}, "mean_interband_ε2_from_800_to_2500_nm": 67}, "structure": {"cell": {"a": 3.938, "b": 7.948, "c": 11.843}, "sites": [["Zr", "2a", 0, 0, 0], ["Pd", "4h", 0, 0.2535, 0.5], ["Pd", "8l", 0, 0.2483, 0.1677], ["Pt", "2d", 0.5, 0, 0.5], ["Pt", "4i", 0, 0, 0.3389], ["Pt", "4j", 0.5, 0, 0.1666]], "relaxed_in": "r²SCAN", "starting_structure": "a calculated one from the Alexandria database"}, "ground_state": {"method": "r²SCAN", "program": "dft", "energy_above_hull_meV_per_atom": 43, "magnetic_order": "none"}, "notes_on_the_results": {"notes": ["The free electrons' plasma energy is 3.70 eV (4.2 along a, 3.5 along b and 3.3 along c). The plasmon is given for light polarised along a, where the crystal conducts best. That polarisation's ε₁ first rises through zero at 8.33 eV, but with an ε₂ of 2.8 that is too damped to count as a plasmon. With such a loss a zero counts only if its width is under a fifth of its energy, and this one's width is more than that energy. The lowest zero that is sharp, or has little loss, is the plasmon at 22.31 eV.", "For light polarised along a, the ε₂ of the transitions between bands is already over 1 at 0.3 eV, the lowest energy that is looked at, so no onset is given. A clear window, in which it stays under 1 just above the plasmon, is looked for only where the plasmon lies under 5 eV.", "At 633 nm, depending on the polarisation, it reflects 71% along a, 64% along b and 70% along c, a contrast of 6 points by the unrounded values.", "The absorption of a small sphere of it in water has no strong, clear peak between 0.5 and 5 eV, but rises to 88 μm² per μm³ by 5 eV. The sphere's plasmon needs ε₁ near −3.5 and a small ε₂."]}, "run_times": {"this_property": ["r²SCAN single point with independent-particle optics (12 atoms, 324 k-points, 162-point k-mesh for the optics, 224 bands, k·p interpolation between the k-points): 3.5 min on 4 vCPUs (AMD EPYC)."]}}